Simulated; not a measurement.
{"formula": "PrCuSb2", "space_group": "P4/nmm", "property": "orbital make-up of the electronic states", "method": {"name": "r²SCAN, with Löwdin's projections of the states", "program": "our DFT code", "known_error": "In our tests on 61 crystals, our DFT code and VASP agreed within 0.05 eV on a centre and 1 point on a share nine times in ten, but another choice of orbitals often changes a share by 10 to 60% of itself, and typically moves a centre by 0.1 eV, or by 0.3 for an early metal's d and 0.7 for a metal's p."}, "notes": ["Our DFT code projects the states on free atoms' orbitals, made orthogonal by Löwdin's method, and our own script averages over energy, so counts and shares are approximate.", "A shell's centre is the mean energy of the middle 80% of its filled states, over all its element's atoms, and its marks are the means around their 10% and 90% points. Its count includes its share of the bonds, so a formally empty shell has one too.", "Energies are from the Fermi level, and states are counted down to −12 eV, or −17 for Pr 5d, Sb 5s and Sb 5p. A shell may have gaps between its marks, so its centre is a mean and needn't be a level. Weight in a distant band can pull a mark far out, and the centre too.", "Densities of states are of both spins, and are converged to about 5%, except beside narrow peaks and in dips. Those at the Fermi level are averaged over about 0.1 eV, so beside a steep edge they take in its tail.", "The rest of the states lies in shells that aren't named, such as most elements' outer s, or in no orbital, as between the atoms. Most metals' empty p shells aren't projected on, so their neighbours' counts and shares take in part of that weight.", "The d shell of Pr is wide enough to take in part of the neighbours' states, so its weight in the filled states and at the Fermi level can be too high.", "These states are calculated without spin–orbit coupling, which would split Sb 5p.", "The remaining notes are on the crystal's structure and ground state.", "Pr is calculated as trivalent, with its 4f electrons held in the core, so their moment and levels are left out. Its PAW file is pslibrary's, regenerated with an added f projector that was set by agreement with VASP.", "The ground state's values with spin–orbit coupling are our DFT code's without it, plus the changes that VASP finds in r²SCAN, since our DFT code can't add it with our PAW files that hold 4f electrons in the core."], "structure": {"origin_choice": 2, "cell": {"a": 4.337, "c": 10.41}, "sites": [["Pr", "2c", 0.25, 0.25, 0.2525], ["Cu", "2a", 0.75, 0.25, 0], ["Sb", "2b", 0.75, 0.25, 0.5], ["Sb", "2c", 0.25, 0.25, 0.8532]], "relaxed_in": "r²SCAN", "starting_structure": "a calculated one from the Materials Project"}, "values": {"filled_shells": {"Pr 5d": {"electrons_per_atom": 2.3, "centre_eV": -2.59, "lower_mark_eV": null, "upper_mark_eV": -0.6}, "Cu 3d": {"electrons_per_atom": 9.8, "centre_eV": -3.11, "lower_mark_eV": -4.0, "upper_mark_eV": -2.0}, "Sb 5s": {"electrons_per_atom": 1.6, "centre_eV": -9.52, "lower_mark_eV": -11.0, "upper_mark_eV": -5.1}, "Sb 5p": {"electrons_per_atom": 3.6, "centre_eV": -2.95, "lower_mark_eV": -5.6, "upper_mark_eV": -0.8}}, "states_at_the_fermi_level_per_eV_per_atom": 0.32, "mean_states_per_eV_per_atom_in_ranges_from_the_fermi_level": {"−1.5 to 0 eV": 0.48, "−0.3 to 0 eV": 0.32, "0 to 0.3 eV": 0.2, "0 to 1.5 eV": 0.21}, "shares_at_the_fermi_level_percent": {"Sb 5p": 60, "Pr 5d": 21, "Cu 3d": 9, "Sb 5s": 4, "the rest": 5}, "states_at_the_fermi_level_per_eV_per_atom_of_its_element": {"Pr 5d": 0.27, "Cu 3d": 0.12, "Sb 5s": 0.029, "Sb 5p": 0.38}}, "ground_state": {"method": "r²SCAN", "program": "our DFT code", "energy_above_hull_meV_per_atom": 0, "magnetic_order_without_4f_moments": "none"}, "notes_on_the_results": {"notes": ["Part of Pr 5d lies far down, among the s bands, which pull its lower mark down to −7.8 eV, so that isn't given as a value.", "Within 1.5 eV of the Fermi level the density of states, per eV and atom and averaged over about 0.1 eV, is highest (0.76) at the lower end of that range. Within 1.5 eV of the Fermi level it is lowest (0.16) at +0.50 eV."]}, "run_times": {"this_property": ["Our DFT code, r²SCAN single point with density of states (8 atoms, 256 k-points, 1,575-point k-mesh for the density of states): 18 s on 16 vCPUs (AMD EPYC)."]}}